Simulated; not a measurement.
{"formula": "La2MnFeSi4", "space_group": "Amm2", "property": "magnetic moments under pressure", "method": {"name": "r²SCAN, from cells of slightly less and more volume with the shape and atoms relaxed, at 0 K", "program": "dft", "known_error": "In our tests of r²SCAN on three strongly magnetic metals, the net moment's fall with pressure was within 12% of the measured one in two of them, but three times too small in YFe₂, and in 29 crystals whose d ln m/d ln V was 1 or more, another meta-GGA found no magnetic order in half, and typically differed by a factor of two in the rest."}, "notes": ["The remaining notes are on the crystal's structure and ground state.", "r²SCAN puts the magnetic metals Cr, Fe and Co too low in energy beside many of their compounds, so one that has been made can seem unstable, most of all where that element is among its competing phases.", "r²SCAN can give a metal moments that are too large, or that the real one lacks, and can choose the wrong order."], "caution": "The crystal's structure or ground state is in some doubt; see the notes after the results.", "structure": {"cell": {"a": 4.128, "b": 4.26, "c": 17.346}, "sites": [["La", "2a", 0, 0, 0], ["La", "2b", 0.5, 0, 0.2055], ["Mn", "2a", 0, 0, 0.3522], ["Fe", "2b", 0.5, 0, 0.8529], ["Si", "2a", 0, 0, 0.6376], ["Si", "2a", 0, 0, 0.7828], ["Si", "2b", 0.5, 0, 0.4241], ["Si", "2b", 0.5, 0, 0.5675]], "relaxed_in": "r²SCAN", "starting_structure": "a calculated one from the Open Quantum Materials Database"}, "values": {"log_moment_slope_with_log_volume": 1.26, "hydrostatic_bulk_modulus_GPa": 88.4}, "ground_state": {"method": "r²SCAN", "program": "dft", "energy_above_hull_meV_per_atom": 15, "magnetic_order": "antiferromagnetic", "kind_of_order_is_decided_in_this_method": false}, "notes_on_the_results": {"notes": ["With 2% less and more volume (steps of 0.02 in ln V), and the shape and atoms relaxed, in the same magnetic order, the pressure changes by +1.84 and −1.70 GPa, which is a bulk modulus of 88.4 GPa. Each 1% of volume changes a by 0.33%, b by 0.33% and c by 0.35%.", "The integral of the spin density's size, which is 0.84 μB per atom, changes by −2.65% when squeezed and by +2.40% when stretched, so d ln m/d ln V is 1.26.", "The remaining notes are on the crystal's structure and ground state.", "The magnetic order is undecided, since the lowest states are too close to rank with confidence.", "Against the structure on which the magnetic orders were first compared, the lowest one's relaxation strains the crystal by up to 1.8% and shifts atoms by up to 0.06 Å."]}, "run_times": {"this_property": ["r²SCAN relaxation in a fixed cell, 8 runs (16 atoms, 288 k-points, spin-polarised): from 25 s (2 steps) to 1.9 min (4 steps) on 16 vCPUs, summing to 9.0 min."]}}